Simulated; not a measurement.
{"formula": "C12H16CaK2N12O16", "space_group": "C2/m", "property": "point defect", "of": {"defect": "N on O's site", "site": ["O", "8j", 0.1997, 0.1476, 0.676]}, "method": {"name": "HSE06 supercell at one k-point, with the atoms held where r²SCAN+rVV10 left them after a search in PBEsol, and corrected for its size", "program": "VASP 6.6.1, with our DFT code for the band gap and the permittivities, and pydefect 0.10.1 for the correction"}, "notes": ["Only the nearest neighbours are listed, so longer bonds may be left out.", "The remaining notes are on the crystal's structure and ground state.", "The gap in r²SCAN+rVV10 is typically 20 to 30% too narrow, by our tests."], "caution": "Some of these results are doubtful; see the notes after them.", "structure": {"cell": {"a": 10.487, "b": 16.267, "c": 6.841, "beta": 97.97}, "sites": [["K", "4i", 0.3602, 0, 0.2213], ["Ca", "2a", 0, 0, 0], ["C", "4g", 0, 0.3208, 0], ["C", "4h", 0, 0.3141, 0.5], ["C", "8j", 0.1024, 0.1832, 0.5909], ["C", "8j", 0.1032, 0.1901, 0.0906], ["O", "4g", 0, 0.3962, 0], ["O", "4h", 0, 0.3894, 0.5], ["O", "4i", 0.1058, 0, 0.3318], ["O", "4i", 0.1923, 0, 0.8579], ["O", "8j", 0.1997, 0.1476, 0.676], ["O", "8j", 0.1999, 0.1538, 0.1748], ["N", "4g", 0, 0.1489, 0], ["N", "4h", 0, 0.1414, 0.5], ["N", "8j", 0.1009, 0.2681, 0.59], ["N", "8j", 0.1005, 0.2751, 0.0911], ["H", "8j", 0.0753, 0.0482, 0.398], ["H", "8j", 0.1787, 0.2986, 0.6681], ["H", "8j", 0.1776, 0.306, 0.1687], ["H", "8j", 0.2018, 0.0487, 0.7766]], "relaxed_in": "r²SCAN+rVV10", "starting_structure": "a measured one from the Crystallography Open Database"}, "values": {"host_band_gap_eV": 6.2, "stable_charges": [1, 0, -1], "transition_levels": [{"charges": "+1/0", "above_valence_band_eV": 2.03, "below_conduction_band_eV": 4.17}, {"charges": "0/-1", "above_valence_band_eV": 2.34, "below_conduction_band_eV": 3.86}]}, "ground_state": {"method": "r²SCAN+rVV10", "program": "our DFT code", "energy_above_hull_meV_per_atom": 6, "magnetic_order": "none"}, "notes_on_the_results": {"notes": ["Charges from +1 to −1 were calculated, in a supercell of 118 atoms whose images lie 10.5 Å apart. There, at one mean-value k-point, away from Γ, VASP relaxed 14 defect structures with PBEsol, and then, with r²SCAN+rVV10, the best at each charge that the defect held. A relaxation stops, often at its first step in the second functional, once it is predicted to gain under 4 meV more in the first or 8 meV in the second, and that gain is counted. One that runs out of steps may have up to 50 meV left. The size correction (after Kumagai and Oba) uses a static permittivity of 4.0 to 9.0 by axis. Of three sites it is on the one that is lowest at a charge of −1, by 1.22 and 1.41 eV in PBEsol. Its other charges were started only there, and on another site its levels may differ. Of the six sites that O has, only three were calculated.", "VASP then ran HSE06 on three of the defect's structures and on the perfect cell, with the atoms held. Those are the states that were stable in r²SCAN or might become so, and the hybrid hasn't tested any other charge. The valence-band top is the perfect cell's highest level, moved by r²SCAN's step from its k-point to the true top, and the gap of 6.2 eV is HSE06's by our DFT code.", "As the Fermi level rises through the gap, the defect's charge goes from +1 to 0, then −1. (+1/0) lies 2.03 eV above the valence-band top and 4.17 eV below the conduction-band bottom. (0/−1) lies 2.34 eV above the valence-band top and 3.86 eV below the conduction-band bottom.", "Counting from the valence-band top, the study from r²SCAN+rVV10's energies, in the same gap, has (+1/0) at 1.83 eV; (0/−1) at 2.30 eV.", "At a charge of −1, it has 1 H at 1.04 Å and 1 C at 1.28 Å, where O had 1 C at 1.25 Å, and one H atom has moved 0.8 Å towards the defect's site. At a charge of 0, with one unpaired electron and 77% of the atoms' spin on one N, it has 1 C at 1.29 Å, where O had 1 C at 1.25 Å. At a charge of +1, it has 1 H at 1.03 Å and 1 C at 1.38 Å, where O had 1 C at 1.25 Å, and lies 0.4 Å off the site, and 2 H atoms have moved 1.5 to 2.0 Å off their sites.", "HSE06 often makes so wide a gap too narrow, by a few tenths of an eV or, in the widest, by over 2 eV, so levels may lie further from one edge or both than is given, and one just inside the true gap may be missed."], "on_the_method": {"known_error": "This sort of defect wasn't checked systematically, but donors' levels deeper than 0.1 eV were 0.3 eV from measured ones on average, and anion vacancies' 0.5 eV."}}, "run_times": {"this_property": ["Our DFT code, r²SCAN single point, 2 runs (59 atoms): 14 s (24 k-points) and 21 s (80 k-points) on 16 vCPUs (AMD EPYC).", "Our DFT code, r²SCAN single point with band energies, 3 runs (59 atoms): from 17 s (24 k-points, bands at 32 k-points) to 23 s (36 k-points, bands at 4 k-points) on 16 vCPUs, summing to 62 s.", "Our DFT code, HSE06 single point with band energies (59 atoms, 12 k-points, bands at 3 k-points): 5.1 min on 16 vCPUs (Intel Xeon).", "Our DFT code, r²SCAN DFPT Γ-point phonons, permittivity and Born charges with their ground state (59 atoms, 24 k-points, further k-points of its own for the field's response): 4.2 min on 16 vCPUs (Intel Xeon).", "pydefect, finite-size charge corrections, 17 runs: 2 to 5 s each on 4 vCPUs, summing to 47 s.", "Its runs, timed or not, include those on the perfect crystal, and the semilocal search for the defect's structures."]}}